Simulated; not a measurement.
{"formula": "Na2TlAsCl6", "space_group": "R3", "property": "effective masses", "method": {"name": "r²SCAN+rVV10 without spin–orbit coupling or phonons, as the bare bands' conductivity masses, averaged over each edge's carriers at 300 K", "program": "The DFT code and BoltzTraP2 26.3.1", "known_error": "Without spin–orbit coupling, masses in compounds of Tl, Pb, Bi, Po or At can be far off, and in our tests on two lead chalcogenides were about four times the measured ones or more."}, "notes": ["A carrier's mass is the harmonic mean over directions.", "The distance to the next band is the least at one k-point, among the states within 0.1 eV of the edge.", "Spin–orbit coupling on its heavy atoms can change the masses markedly.", "Coordinates of k are in the reciprocal axes of the conventional cell.", "The remaining notes are on the crystal's structure and ground state.", "Without spin–orbit coupling, the gap in r²SCAN+rVV10 of a halide of Tl or Pb is typically about 10% too narrow.", "With spin–orbit coupling a gap in r²SCAN+rVV10 is usually too narrow, so it needn't be nearer the real one than the gap without."], "values": {"electron_mass_mₑ": 2.0, "electron_masses_by_direction_mₑ": {"in the ab plane": 2.1, "along c": 1.8}, "electron_density_of_states_mass_mₑ": 7.6, "effective_density_of_conduction_states_at_300_K_per_cm3": 5.2e+20, "conduction_bottom_at": "near k = (0.24, −0.2, 0.36)", "distance_to_the_next_conduction_band_eV": 0.0, "hole_mass_mₑ": 0.94, "hole_density_of_states_mass_mₑ": 0.9, "effective_density_of_valence_states_at_300_K_per_cm3": 2.1e+19, "valence_top_at": "Γ", "distance_to_the_next_valence_band_eV": 1.01}, "structure": {"cell": {"a": 6.958, "c": 18.95}, "sites": [["Na", "3a", 0, 0, 0], ["Na", "3a", 0, 0, 0.4752], ["Tl", "3a", 0, 0, 0.1919], ["As", "3a", 0, 0, 0.6686], ["Cl", "9b", 0.0034, 0.311, 0.7427], ["Cl", "9b", 0.0553, 0.7532, 0.5881]], "relaxed_in": "r²SCAN+rVV10", "starting_structure": "a calculated one from the Alexandria database"}, "ground_state": {"method": "r²SCAN+rVV10", "program": "dft", "energy_above_hull_meV_per_atom": 68, "magnetic_order": "none"}, "run_times": {"this_property": ["r²SCAN+rVV10 single point with band energies, 3 runs (10 atoms, 50 k-points): from 10 s (bands at 3 k-points) to 26 s (bands at 40 k-points) on 4 vCPUs (Intel Xeon), summing to 47 s.", "r²SCAN+rVV10 single point with band energies, 4 runs (10 atoms, 50 k-points): from 19 s (bands at 279 k-points) to 30 s (bands at 320 k-points) on 16 vCPUs (Intel Xeon), summing to 95 s.", "BoltzTraP2, band interpolation and Boltzmann transport (10 atoms, 4 bands, 548 irreducible k-points): 36 s on 4 vCPUs (AMD EPYC).", "Together these used 31 vCPU-minutes."]}}